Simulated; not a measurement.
{"formula": "Cs2KCrCl6", "space_group": "Fm-3m", "property": "refractive index and optical absorption", "method": {"name": "r²SCAN+U+rVV10 by independent particles, moved to HSE06's gap, without excitons, local fields, phonons or spin–orbit coupling", "program": "dft", "known_error": "We have no test on magnets, and in our tests on 54 other crystals with direct gaps over 1.2 eV, it missed the refractive index measured below the gap by 3% on average."}, "notes": ["In a magnet one shift for all transitions is crude, and those within an ion's own shell, which colour many such crystals, are missing.", "The onsets share the error of HSE06's gap. In our tests on 44 magnetic insulators of 3d metals, HSE06 missed the measured gap, mostly an edge of absorption, by 0.7 eV on average, and was usually too wide.", "The remaining notes are on the crystal's structure and ground state.", "In our tests on five chlorides and bromides, the gap in r²SCAN with a U was up to 1.5 eV too narrow.", "r²SCAN+U+rVV10 can choose the wrong magnetic order, or give one to a crystal that really has none."], "caution": "Some of these results are doubtful; see the notes after them.", "structure": {"cell": {"a": 10.567}, "sites": [["Cs", "8c", 0.25, 0.25, 0.25], ["K", "4a", 0, 0, 0], ["Cr", "4b", 0.5, 0.5, 0.5], ["Cl", "24e", 0.2771, 0, 0]], "relaxed_in": "r²SCAN+U+rVV10 (U = 1 eV on Cr)", "starting_structure": "a calculated one from the Materials Project"}, "values": {"refractive_index_at_long_wavelengths": 1.72, "electronic_permittivity": 2.95, "refractive_index_at_589_nm": 1.75, "abbe_number": 32, "onset_of_direct_absorption_at_1_per_μm_eV": 4.42, "onset_above_band_gap_eV": 0.13, "onset_of_direct_absorption_at_10_per_μm_eV": 4.78, "direct_absorption_at_589_nm_per_μm": 0, "efficiency_of_an_ideal_solar_cell_0.5_μm_thick_by_direct_absorption_percent": 0.0}, "ground_state": {"method": "r²SCAN+U+rVV10", "program": "dft", "energy_above_hull_meV_per_atom": 0, "magnetic_order": "antiferromagnetic"}, "notes_on_the_results": {"notes": ["Every transition is moved up by 1.10 eV, which makes the least direct gap 4.31 eV, as in HSE06. That is also its band gap, to within 0.02 eV.", "The transition across r²SCAN+U+rVV10's least direct gap is forbidden or nearly so: its Kane energy 2|p|²/m is under 0.01 eV. The first transition at that point whose mean Kane energy is 1 eV or more lies 2.03 eV higher.", "Up to 11 eV, the mean ε₂, smoothed by 0.1 eV, has peaks of 1.9 at 4.9 eV, 5.6 at 6.5 eV, 2.8 at 8.0 eV and 3.7 at 9.4 eV.", "The order of its spins splits polarisations that the given structure makes alike, so the spread of the onsets is unsure, and the birefringence may owe something to that order.", "The remaining notes are on the crystal's structure and ground state.", "The spins lie 7.5 Å or more apart and hardly couple, so they would be paramagnetic at all but the lowest temperatures."]}, "run_times": {"this_property": ["HSE06 single point with band energies (20 atoms, 16 k-points, bands at 2 k-points, spin-polarised): 43 s on 16 vCPUs (AMD EPYC).", "r²SCAN+U+rVV10 single point with independent-particle optics (20 atoms, 64 k-points, 197 bands, k·p interpolation between the k-points, spin-polarised): 43 s on 16 vCPUs (AMD EPYC).", "r²SCAN+U+rVV10 single point with independent-particle optics (20 atoms, 64 k-points, 1 k-point for the optics, 54 empty bands, spin-polarised): 34 s on 16 vCPUs (AMD EPYC).", "Together these used 32 vCPU-minutes."]}}